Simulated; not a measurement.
{"formula": "Fe2CoSi", "space_group": "Immm", "property": "orbital make-up of the electronic states", "method": {"name": "r²SCAN, with Löwdin's projections of the states", "program": "our DFT code", "known_error": "In our tests on 61 crystals, our DFT code and VASP agreed within 0.05 eV on a centre and 1 point on a share nine times in ten, but another choice of orbitals often changes a share by 10 to 60% of itself, and typically moves a centre by 0.1 eV, or by 0.3 for an early metal's d and 0.7 for a metal's p."}, "notes": ["Our DFT code projects the states on free atoms' orbitals, made orthogonal by Löwdin's method, and our own script averages over energy, so counts and shares are approximate.", "A shell's centre is the mean energy of the middle 80% of its filled states, over all its element's atoms, and its marks are the means around their 10% and 90% points. Its count includes its share of the bonds, so a formally empty shell has one too.", "Energies are from the Fermi level, and states are counted down to −12 eV, or −17 for Si 3p. A shell may have gaps between its marks, so its centre is a mean and needn't be a level. Weight in a distant band can pull a mark far out, and the centre too.", "Densities of states are of both spins, and are converged to about 5%, except beside narrow peaks and in dips. Those at the Fermi level are averaged over about 0.1 eV, so beside a steep edge they take in its tail.", "The rest of the states lies in shells that aren't named, such as most elements' outer s, or in no orbital, as between the atoms. Most metals' empty p shells aren't projected on, so their neighbours' counts and shares take in part of that weight.", "The remaining notes are on the crystal's structure and ground state.", "r²SCAN puts the magnetic metals Cr, Fe and Co too low in energy beside many of their compounds, so one that has been made can seem unstable, most of all where that element is among its competing phases.", "r²SCAN can give a metal moments that are too large, or that the real one lacks, and can choose the wrong order."], "caution": "The crystal's structure or ground state is in some doubt; see the notes after the results.", "values": {"filled_shells": {"Fe 3d": {"electrons_per_atom": 6.8, "centre_eV": -2.79, "lower_mark_eV": -5.1, "upper_mark_eV": -1.0}, "Co 3d": {"electrons_per_atom": 7.9, "centre_eV": -2.59, "lower_mark_eV": -4.8, "upper_mark_eV": -0.9}, "Si 3p": {"electrons_per_atom": 3.1, "centre_eV": -4.95, "lower_mark_eV": -7.8, "upper_mark_eV": -1.7}}, "states_at_the_fermi_level_per_eV_per_atom": 0.42, "mean_states_per_eV_per_atom_in_ranges_from_the_fermi_level": {"−1.5 to 0 eV": 0.81, "−0.3 to 0 eV": 0.45, "0 to 0.3 eV": 0.43, "0 to 1.5 eV": 0.57}, "shares_at_the_fermi_level_percent": {"Fe 3d": 51, "Co 3d": 25, "Si 3p": 12, "the rest": 12}, "states_at_the_fermi_level_per_eV_per_atom_of_its_element": {"Fe 3d": 0.43, "Co 3d": 0.42, "Si 3p": 0.2}}, "structure": {"cell": {"a": 2.896, "b": 3.879, "c": 7.921}, "sites": [["Fe", "4i", 0, 0, 0.2469], ["Co", "2b", 0, 0.5, 0.5], ["Si", "2d", 0.5, 0, 0.5]], "relaxed_in": "r²SCAN", "starting_structure": "a calculated one from the Alexandria database"}, "ground_state": {"method": "r²SCAN", "program": "our DFT code", "energy_above_hull_meV_per_atom": 78, "magnetic_order": "ferromagnetic"}, "notes_on_the_results": {"notes": ["Within 1.5 eV of the Fermi level the density of states, per eV and atom and averaged over about 0.1 eV, is highest (1.46) at the lower end of that range. Within 1.5 eV of the Fermi level it is lowest (0.42) at the Fermi level.", "The remaining notes are on the crystal's structure and ground state.", "Another structure of this formula, one from the Materials Project in space group F-43m, lies 65 meV per atom below the crystal."]}, "run_times": {"this_property": ["Our DFT code, r²SCAN single point with density of states (4 atoms, 13×13×13 k-mesh, 24×24×24 k-mesh for the density of states, spin-polarised): 59 s on 16 vCPUs (Intel Xeon)."]}}